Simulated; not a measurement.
{"material": "amorphous Ta₈₀Hf₁₄Al₆ oxide", "nominal_atomic_percent": {"Al": 1.78, "Hf": 4.15, "O": 70.33, "Ta": 23.74}, "how_its_cells_were_made": "The learned potential PET-MAD-S 1.6 cooled 6 melts of about 100 atoms (starting temperature 4100 to 4400 K) at 91 to 96 K/ps, with its pressure corrected to DFT's, to 45% of their starting temperature, and then to 300 K in a few ps. VASP, in r²SCAN+rVV10 without spin, then relaxed each glass's atoms and volume at 0 K. Springs kept the hot anions from pairing. So fast a quench leaves more disorder than a real glass has, and the composition may really crystallise or unmix.", "cell": "Number 2 of 6. One cell's values scatter about the glass's.", "atoms_in_the_cell": {"Al": 2, "Hf": 4, "O": 71, "Ta": 24}, "structure": {"method": "A learned potential's quench, last relaxed in r²SCAN+rVV10 by our DFT code.", "cubic_cell_side_angstrom": 11.172, "positions_angstrom": {"Al": [[7.74, 2.09, 10.08], [10.13, 10.54, 0.27]], "Hf": [[3.51, 10.58, 4.43], [7.18, 10.06, 10.15], [10.48, 9.06, 8.47], [2.98, 5.88, 8.1]], "O": [[3.46, 4.9, 9.82], [3.04, 8.69, 5.06], [0.45, 5.25, 1.16], [1.4, 8.93, 8.43], [3.52, 1.29, 3.68], [1.63, 10.39, 3.46], [3.91, 6.53, 6.17], [3.82, 9.75, 2.33], [4.56, 2.47, 9.31], [4.29, 3.6, 2.16], [1.61, 1.85, 9.58], [8.54, 10.25, 8.48], [5.46, 10.15, 4.6], [11.1, 11.11, 8.1], [2.16, 3.36, 0.43], [6.52, 0.85, 9.77], [3.18, 5.98, 1.04], [2.44, 8.74, 11.15], [7.88, 2.97, 6.71], [10.09, 6.95, 9.29], [0.35, 2.12, 7.0], [7.63, 8.13, 9.84], [6.33, 8.05, 6.79], [9.3, 4.28, 2.0], [10.91, 0.84, 10.76], [3.85, 7.64, 8.72], [1.99, 7.82, 2.67], [6.85, 1.08, 3.71], [7.57, 0.13, 5.91], [4.6, 7.36, 3.04], [8.42, 10.75, 0.26], [9.15, 1.78, 9.15], [1.32, 6.08, 9.48], [1.67, 3.77, 3.37], [4.64, 4.75, 7.69], [7.04, 3.48, 9.3], [3.9, 5.28, 3.84], [2.57, 3.3, 5.58], [10.53, 9.31, 10.33], [7.98, 3.31, 4.32], [5.69, 7.01, 0.92], [10.84, 9.87, 5.82], [2.47, 0.06, 6.09], [10.58, 8.41, 3.86], [9.14, 6.23, 4.97], [6.89, 5.36, 5.81], [5.42, 9.58, 11.11], [7.71, 2.56, 0.59], [10.5, 4.41, 6.48], [11.15, 0.86, 4.62], [6.38, 6.01, 8.71], [9.08, 10.8, 3.22], [8.14, 9.04, 5.09], [11.17, 10.05, 1.69], [5.44, 1.38, 6.82], [6.02, 10.21, 8.17], [8.29, 5.49, 10.98], [5.69, 4.58, 0.2], [1.45, 5.05, 7.17], [6.89, 9.31, 2.41], [10.53, 3.94, 4.23], [11.03, 7.19, 6.86], [0.13, 2.15, 1.7], [10.94, 3.85, 9.14], [6.62, 5.02, 2.58], [1.43, 6.04, 4.74], [2.33, 0.13, 0.82], [3.54, 10.85, 8.93], [5.3, 3.09, 4.88], [8.88, 8.26, 7.25], [8.87, 5.4, 7.84]], "Ta": [[8.21, 6.44, 9.39], [1.01, 4.3, 5.33], [7.64, 4.31, 1.15], [2.93, 9.11, 9.36], [5.72, 6.3, 6.84], [0.66, 0.36, 6.3], [7.26, 10.44, 3.95], [1.96, 9.46, 1.74], [4.84, 5.5, 2.06], [10.97, 1.85, 8.85], [7.46, 9.66, 7.0], [1.4, 1.6, 0.28], [11.14, 3.86, 2.39], [1.96, 5.17, 11.13], [3.65, 3.13, 3.9], [10.79, 10.32, 3.71], [5.04, 0.81, 8.51], [8.66, 4.4, 5.65], [5.36, 4.2, 9.5], [6.8, 2.07, 5.39], [10.87, 5.48, 8.15], [5.35, 8.68, 1.6], [9.82, 7.83, 5.52], [3.0, 7.06, 4.22]]}}, "density": {"method": "The volume that VASP's r²SCAN+rVV10 gave after the learned potential's quench.", "known_error": "It was 4% from the measured density (root mean square) in 45 oxide glasses and dense films.", "g_per_cm3": 7.44}, "thermal_conductivity": {"method": "Calculated by the harmonic theory of Allen and Feldman, in r²SCAN+rVV10 without spin, by our plane-wave PAW DFT code. That relaxed the cell's atoms again at its volume, to 0.003 eV/Å, and found its force constants by perturbation theory, at 500 eV and Γ. They were interpolated to 4×4×4 wavevectors, with the long-ranged forces of the Born charges. A mode's diffusivity sums its couplings to the others by the heat flux, and we gave that sum's delta function a Gaussian's standard deviation of 1.1 meV, which is four spacings of the lower half of the modes. The modes have Bose–Einstein statistics, and the structure is frozen at every temperature. Anharmonicity, the long free paths of sound waves, any electrons' heat and a film's interfaces are left out.", "known_error": "It usually reads low, and it failed its check on films. For about 55 bulk oxide glasses at room temperature, it gave a median 0.8 of the measured value, and 0.65 to 1.1 for eight in ten. About a quarter of those were measured as diffusivities, which we multiplied by our own heat capacities. For 19 oxide and nitride films the median was 0.8 too, but that range was 0.5 to 1.6, and it predicted the changes between one laboratory's films no better than assuming none. In–Zn and In–Ga–Zn oxides read 0.45 to 0.75, and no oxide of Hf or Zr could be checked. Other temperatures are nearly unchecked, and the cold values can be much lower still, as Si₃N₄'s was at 100 K.", "at_300_k_w_per_m_k": 0.622, "along_x_y_and_z_at_300_k_w_per_m_k": [0.633, 0.686, 0.548], "by_temperature_w_per_m_k": {"100 K": 0.323, "150 K": 0.428, "200 K": 0.509, "250 K": 0.573, "300 K": 0.622, "400 K": 0.689, "500 K": 0.729, "600 K": 0.754}}, "dielectric_response": {"method": "Perturbation theory in r²SCAN+rVV10 by our DFT code, on a shifted 2×2×2 mesh, with the ions' part from the harmonic modes at Γ. One soft mode can dominate that part in a cell.", "known_error": "These weren't themselves checked against measurements. In 356 oxide cells both constants were a median 2% above those of a method in VASP, whose static constant erred by about 25% against measured oxides. That one was 1.6 to 1.8 times too high for five of nine films with much La or Zr, and only 0.4 to 0.6 of the four highest measured constants, those of Nb₂O₅, SrTa₂O₆, LaLuO₃ and a bismuth borate.", "electronic_dielectric_constant": 4.08, "static_dielectric_constant": 15.7, "mean_born_charges_e": {"Al": 3.26, "Hf": 5.14, "O": -2.36, "Ta": 5.85}}, "run_times": ["r²SCAN+rVV10 relaxation, perturbation theory with a field and Allen–Feldman sums in our DFT code (101 atoms): 621 s on 16 vCPUs (AMD EPYC)."]}